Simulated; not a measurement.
{"formula": "SrCuCr2O8", "space_group": "P-1", "property": "refractive index and optical absorption", "method": {"name": "r²SCAN by independent particles, moved to HSE06's gap, without excitons, local fields, phonons or spin–orbit coupling", "program": "dft", "known_error": "We have no test on magnets, and in our tests on 54 other crystals with direct gaps over 1.2 eV, it missed the refractive index measured below the gap by 3% on average."}, "notes": ["The onsets share the error of HSE06's gap. In our tests on nine magnetic oxides of copper, HSE06's gap was always wider than the measured one, by 1.4 eV on average.", "Coordinates of k are in the reciprocal axes of the conventional cell.", "The remaining notes are on the crystal's structure and ground state.", "r²SCAN can choose the wrong magnetic order, or give one to a crystal that really has none."], "caution": "Some of these results are doubtful; see the notes after them.", "structure": {"cell": {"a": 4.864, "b": 4.884, "c": 7.579, "alpha": 71.27, "beta": 87.77, "gamma": 62.12}, "sites": [["Sr", "1a", 0, 0, 0], ["Cu", "1f", 0.5, 0, 0.5], ["Cr", "2i", 0.2613, 0.4904, 0.7384], ["O", "2i", 0.0738, 0.4805, 0.3124], ["O", "2i", 0.2428, 0.8586, 0.6689], ["O", "2i", 0.3343, 0.3432, 0.9685], ["O", "2i", 0.4549, 0.7819, 0.3385]], "relaxed_in": "r²SCAN", "starting_structure": "a calculated one from the Alexandria database"}, "values": {"refractive_index_at_long_wavelengths": 2.15, "electronic_permittivity": 4.6, "refractive_index_at_589_nm": 2.22, "refractive_index_at_589_nm_by_polarisation": {"at 36° from c": 2.15, "at 53° from a": 2.23, "at 22° from b": 2.28}, "birefringence_at_long_wavelengths": 0.11, "birefringence_at_589_nm": 0.129, "abbe_number": 20, "onset_of_direct_absorption_at_1_per_μm_eV": 3.22, "onset_above_band_gap_eV": 0.06, "onset_of_direct_absorption_at_10_per_μm_eV": 4.27, "direct_absorption_at_589_nm_per_μm": 0, "efficiency_of_an_ideal_solar_cell_0.5_μm_thick_by_direct_absorption_percent": 1.9}, "ground_state": {"method": "r²SCAN", "program": "dft", "energy_above_hull_meV_per_atom": 61, "magnetic_order": "ferromagnetic", "kind_of_order_is_decided_in_this_method": false}, "notes_on_the_results": {"notes": ["Every transition is moved up by 2.18 eV, which makes the least direct gap 3.17 eV, as in HSE06. That is also its band gap, to within 0.02 eV.", "The transition across r²SCAN's least direct gap, at the zone-boundary point k = (0.5, 0, 0), is forbidden or nearly so: its Kane energy 2|p|²/m is under 0.01 eV. The first transition at that point whose mean Kane energy is 1 eV or more lies 2.83 eV higher.", "Some polarisation reaches 1 per μm at 3.18 eV, but from 3.67 to 4.10 eV none does, and only at 4.20 eV do they all. The first polarisation lies at 11° from a and the last at 26° from c, 76° apart. In between, the strongest absorption falls back to 0.00 per μm, at 3.81 eV.", "Up to 10 eV, the mean ε₂, smoothed by 0.1 eV, has peaks of 0.35 at 3.5 eV, 4.3 at 4.9 eV, 6.3 at 5.9 eV and 5.8 at 7.7 eV.", "Sunlight (AM1.5G) offers 1.2 mA/cm² above the band gap of 3.16 eV, of which a film 500 nm thick on a mirror, with no reflection at its front, absorbs 0.7. With only the radiative loss of a perfect absorber with that gap, a film's efficiency would be 1.9%. That is as uncertain as the absorption near the edge.", "The shift exceeds the gap that it corrects, so the strength of the absorption near the edge is uncertain. Where that absorption is strong, the index is uncertain too, even at long wavelengths. In a magnet one shift for all transitions is crude, and those within an ion's own shell, which colour many such crystals, are missing.", "A weaker band lies below the main absorption, and the onset at 1 per μm may be either's.", "The remaining notes are on the crystal's structure and ground state.", "The crystal's relaxation began in space group R-3 with 12 atoms in the primitive cell, and didn't keep that symmetry.", "Without a U, the gap in r²SCAN of a compound with moments on an open d shell can be several times too narrow."]}, "run_times": {"this_property": ["HSE06 single point with band energies (12 atoms, 60 k-points, bands at 7 k-points, spin-polarised): 33 s on 16 vCPUs (AMD EPYC).", "r²SCAN single point with independent-particle optics (12 atoms, 288 k-points, 102 bands, k·p interpolation between the k-points, spin-polarised): 72 s on 16 vCPUs (AMD EPYC).", "r²SCAN single point with independent-particle optics (12 atoms, 288 k-points, 1 k-point for the optics, 31 empty bands, spin-polarised): 49 s on 16 vCPUs (AMD EPYC).", "Together these used 41 vCPU-minutes."]}}